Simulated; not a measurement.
{"material": "amorphous SiO₂/largely crystalline HfO₂ with an oxide layer of 75% Ba and 25% Ge", "family": "dipole layers between amorphous silica and largely crystalline hafnia", "design": {"dopant": "Ba", "codopant": "Ge", "share": 25}, "added_cations_1e14_per_cm2": {"Ba": 5.44, "Ge": 1.81}, "method": "Learned potentials made this structure. NEP89 quenched the two films, and PET-MAD relaxed them, and then, with every mass set to 25 u, melted the middle of the stack at 5000 K, held it at 3200 K for 4.5 ps, cooled it to 1400 K in 9 ps and then to 100 K, and relaxed it. r²SCAN at 500 eV (PAW, Γ point, dipole correction) then relaxed it for up to 12 steps, towards 0.12 eV/Å. Atoms tagged 0 stayed where the potentials put them, and those tagged 2 moved as one body. The undoped stacks' and crystalline oxides' values were calculated beforehand in the DFT code, with the same PAW files. A threshold shift is the vacuum step of a blank, which is the same stack with a layer of HfO₂, less this stack's.", "check_against_measurements": "This method missed its check: for six elements, differences between mean shifts were 0.32 V off, where 0.25 was allowed and predicting no change gives 0.44. That supports a large change's direction, and not its size. The other quantities are unchecked. No measured shift was compared for Ba. No measured shift was compared for Ge.", "limits": "There is no silicon channel, gate metal or fixed charge, and the layer was put at the interface by hand. The potentials have no explicit long-range electrostatics. PET-MAD's energies favour large dipoles more than r²SCAN's do, so it probably exaggerates differences between layers. The slab's free faces can set its gap. The melt's height is fixed by an assumed volume for each oxide, which the added thickness mostly repeats.", "note": "This is one small glass. Its step scatters from glass to glass by 0.6 to 1.2 V, depending on the layer, so only the mean of many is a prediction. A state's shares are as the DFT code divides it among the atoms, and another division would give other shares.", "zero_of_the_shifts": "The blank only adds HfO₂ to HfO₂, which should shift nothing, yet its vacuum step lies 0.26 ± 0.05 V from that of the stack with no layer, for an unknown cause. So the zero of these shifts is unsure by about that much, and those from the blank were mostly more negative than the measured ones.", "threshold_shift_of_all_cells_V": {"mean": -1.152, "standard_error": 0.093, "cells": 126, "mean_from_the_stack_with_no_layer": -0.889}, "r2SCAN": {"vacuum_step_hafnia_less_silica_eV": -0.797, "slab_gap_eV": 4.078, "highest_filled_state_shares": {"Si": 0.02, "O": 0.95, "Hf": 0.01, "Ba": 0.02, "Ge": 0.0}, "lowest_empty_state_shares": {"Si": 0.0, "O": 0.45, "Hf": 0.43, "Ba": 0.01, "Ge": 0.11}, "threshold_shift_V": -0.896, "largest_force_left_eV_per_angstrom": 0.066, "dopants": {"Ba": {"effective_coordination_number": 5.7, "oxygen_bond_angstrom": 2.728, "share_of_its_oxygens_on_Si": 0.7, "share_of_its_oxygens_on_Hf": 0.37}, "Ge": {"effective_coordination_number": 3.95, "oxygen_bond_angstrom": 1.76, "share_of_its_oxygens_on_Si": 0.25, "share_of_its_oxygens_on_Hf": 0.75}}, "Si_O_Si_bridges": 42, "oxygens_on_one_Si": 13, "O_O_bonds": 0}, "structure_from_the_learned_potentials": {"cell_angstrom": [10.5, 10.5, 30.0], "elements": "Si O O O O O Si O O O O O Si Si O Si O O O Si O O O Si O Si Si Si O O Si Si O Si Si Si O O O Si Si O Si O O Si O O O O O Si O Si O O O O Si O Si O Si O O O O O O O O O O O O O O O Hf Hf O O O O O Hf Hf Hf Hf O O O O O O O Hf O Hf Hf O Hf O Hf Hf O O O O O Hf O O O O O O Hf O O O Hf O O Hf Hf O Hf O O Hf O Hf Hf O Hf O O O O O O Hf Hf O O O Ba Ge O Ba Ba O Ba O O Ge O O O Ba Ba", "tags": "110111110011111110000100100001110110001000001000001010101010001011100111111222121221212111212211212222212221112112122112121111122212212211122211111111111111111111", "positions_angstrom": [[6.627, 3.397, 12.227], [1.353, 3.556, 11.954], [5.498, 1.942, 7.983], [8.45, 0.711, 14.243], [5.333, 3.884, 13.094], [9.932, 7.442, 12.989], [1.998, 6.016, 9.505], [9.352, 6.6, 15.156], [8.62, 5.064, 6.884], [3.021, 6.167, 8.19], [3.974, 1.724, 12.883], [8.421, 9.428, 16.176], [9.434, 10.336, 15.267], [7.676, 2.134, 14.577], [7.173, 5.739, 14.293], [8.427, 6.856, 13.773], [0.004, 4.26, 15.958], [2.45, 4.68, 5.98], [6.457, 4.384, 8.212], [3.416, 8.642, 6.444], [3.221, 0.674, 7.623], [8.251, 5.959, 9.421], [1.993, 8.897, 7.24], [6.089, 3.212, 7.161], [10.153, 9.901, 11.792], [8.752, 9.887, 7.506], [2.376, 6.126, 6.675], [6.188, 8.374, 7.995], [5.011, 3.895, 6.158], [3.891, 1.498, 10.123], [0.403, 3.783, 10.709], [4.67, 2.721, 14.039], [9.232, 0.253, 6.206], [8.25, 5.459, 10.961], [0.243, 8.844, 12.85], [0.744, 7.982, 7.767], [3.233, 3.182, 7.976], [9.786, 8.64, 7.678], [1.059, 7.414, 9.27], [7.53, 5.58, 7.999], [8.826, 3.444, 6.785], [0.48, 1.343, 7.823], [0.002, 1.269, 6.264], [3.533, 9.895, 5.414], [1.088, 4.653, 9.488], [3.462, 3.5, 6.377], [7.404, 2.807, 6.313], [4.726, 8.61, 7.378], [8.807, 0.345, 8.825], [3.287, 2.171, 5.47], [9.237, 0.084, 18.77], [3.953, 1.818, 8.525], [6.189, 2.002, 11.476], [2.821, 0.724, 6.017], [5.031, 10.148, 11.687], [9.991, 2.781, 5.857], [7.048, 4.38, 11.063], [9.069, 2.975, 8.327], [7.026, 8.768, 15.53], [6.768, 6.92, 7.577], [9.789, 1.638, 8.884], [0.836, 6.633, 6.837], [4.784, 1.184, 11.53], [7.237, 9.408, 7.332], [6.072, 8.544, 9.565], [10.425, 2.217, 10.273], [9.652, 4.69, 11.233], [3.229, 7.18, 5.763], [1.272, 0.677, 5.503], [7.957, 6.558, 12.1], [0.028, 9.622, 14.334], [5.822, 9.787, 15.664], [8.655, 5.267, 20.875], [6.072, 5.638, 19.93], [9.068, 1.814, 20.969], [10.068, 5.379, 24.537], [2.011, 5.384, 24.576], [7.579, 3.636, 22.768], [10.225, 2.708, 16.974], [0.863, 0.129, 24.157], [0.818, 7.992, 19.641], [10.106, 3.628, 22.579], [2.012, 8.878, 24.576], [1.826, 8.622, 12.672], [4.813, 5.39, 24.518], [9.678, 7.016, 20.392], [3.444, 8.883, 23.042], [10.317, 3.516, 20.518], [3.001, 4.442, 16.629], [3.714, 8.89, 20.98], [4.814, 1.89, 24.52], [0.796, 8.145, 16.847], [10.105, 7.13, 22.58], [4.854, 7.135, 22.559], [0.622, 5.456, 20.635], [8.815, 8.954, 20.889], [8.696, 5.386, 23.064], [1.638, 5.361, 18.053], [8.696, 1.886, 23.064], [0.864, 7.131, 24.158], [7.581, 7.138, 22.768], [6.104, 0.138, 24.151], [4.813, 8.888, 24.516], [4.993, 7.294, 20.378], [0.865, 3.63, 24.158], [2.325, 0.13, 22.758], [4.853, 3.634, 22.563], [6.539, 7.47, 16.398], [1.86, 0.054, 18.378], [3.563, 5.433, 20.862], [6.106, 3.637, 24.151], [3.525, 3.17, 15.045], [6.029, 8.767, 19.772], [7.253, 5.388, 24.581], [1.804, 2.676, 17.206], [2.328, 3.634, 22.761], [10.068, 8.886, 24.536], [0.346, 9.471, 18.197], [3.955, 1.953, 20.757], [2.015, 1.88, 24.576], [9.264, 6.435, 18.501], [6.106, 7.138, 24.148], [7.204, 4.828, 17.093], [3.758, 7.2, 18.806], [7.697, 4.826, 18.971], [0.13, 6.218, 16.595], [8.334, 2.535, 15.977], [3.445, 1.883, 23.044], [7.256, 1.89, 24.586], [7.577, 0.14, 22.77], [4.905, 3.79, 20.275], [7.253, 8.889, 24.582], [3.444, 5.385, 23.044], [2.754, 1.817, 18.83], [2.325, 7.133, 22.757], [8.695, 8.889, 23.062], [2.027, 5.932, 15.666], [10.314, 0.693, 16.324], [6.597, 3.216, 19.459], [4.852, 0.136, 22.563], [10.073, 1.88, 24.532], [10.104, 0.126, 22.577], [2.137, 6.346, 19.625], [4.999, 10.421, 20.4], [2.823, 6.241, 10.823], [1.339, 2.484, 20.06], [4.703, 5.47, 16.102], [6.63, 1.154, 17.551], [8.531, 0.198, 20.365], [7.559, 8.295, 14.03], [7.583, 9.395, 11.454], [3.498, 8.677, 10.392], [6.014, 2.042, 14.766], [1.727, 5.882, 13.127], [9.402, 3.505, 18.674], [7.865, 3.031, 13.231], [6.429, 5.776, 15.876], [3.89, 3.624, 18.511], [4.391, 0.545, 18.608], [6.859, 0.628, 20.188], [1.228, 1.257, 12.869], [3.74, 8.352, 16.568]]}, "structure_after_r2SCAN": {"cell_angstrom": [10.5, 10.5, 30.0], "elements": "Si O O O O O Si O O O O O Si Si O Si O O O Si O O O Si O Si Si Si O O Si Si O Si Si Si O O O Si Si O Si O O Si O O O O O Si O Si O O O O Si O Si O Si O O O O O O O O O O O O O O O Hf Hf O O O O O Hf Hf Hf Hf O O O O O O O Hf O Hf Hf O Hf O Hf Hf O O O O O Hf O O O O O O Hf O O O Hf O O Hf Hf O Hf O O Hf O Hf Hf O Hf O O O O O O Hf Hf O O O Ba Ge O Ba Ba O Ba O O Ge O O O Ba Ba", "tags": "110111110011111110000100100001110110001000001000001010101010001011100111111222121221212111212211212222212221112112122112121111122212212211122211111111111111111111", "positions_angstrom": [[6.675, 3.378, 12.048], [1.406, 3.576, 11.888], [5.498, 1.942, 7.983], [8.449, 0.771, 14.097], [5.388, 3.914, 12.887], [9.823, 7.628, 12.696], [1.988, 6.007, 9.494], [9.489, 6.609, 14.867], [8.62, 5.064, 6.884], [3.021, 6.167, 8.19], [4.049, 1.738, 12.82], [8.476, 9.505, 16.027], [9.468, 10.409, 15.092], [7.739, 2.225, 14.42], [7.199, 5.815, 14.199], [8.422, 6.916, 13.612], [0.164, 4.325, 15.74], [2.45, 4.68, 5.98], [6.457, 4.384, 8.212], [3.416, 8.642, 6.444], [3.221, 0.674, 7.623], [8.326, 5.985, 9.361], [1.993, 8.897, 7.24], [6.089, 3.212, 7.161], [10.252, 10.072, 11.599], [8.752, 9.887, 7.506], [2.376, 6.126, 6.675], [6.188, 8.374, 7.995], [5.011, 3.895, 6.158], [3.896, 1.464, 10.111], [0.428, 3.787, 10.664], [4.736, 2.808, 13.9], [9.232, 0.253, 6.206], [8.296, 5.451, 10.882], [0.252, 8.956, 12.638], [0.744, 7.982, 7.767], [3.233, 3.182, 7.976], [9.786, 8.64, 7.678], [1.051, 7.407, 9.267], [7.53, 5.58, 7.999], [8.826, 3.444, 6.785], [0.48, 1.343, 7.823], [0.002, 1.269, 6.264], [3.533, 9.895, 5.414], [1.081, 4.644, 9.42], [3.462, 3.5, 6.377], [7.404, 2.807, 6.313], [4.726, 8.61, 7.378], [8.807, 0.345, 8.825], [3.287, 2.171, 5.47], [9.358, 0.211, 18.551], [3.953, 1.818, 8.525], [6.239, 1.957, 11.353], [2.821, 0.724, 6.017], [5.07, 10.12, 11.679], [9.991, 2.781, 5.857], [7.133, 4.327, 10.874], [9.069, 2.975, 8.327], [7.068, 8.846, 15.404], [6.768, 6.92, 7.577], [9.789, 1.638, 8.884], [0.836, 6.633, 6.837], [4.829, 1.149, 11.482], [7.237, 9.408, 7.332], [6.084, 8.539, 9.562], [10.42, 2.236, 10.262], [9.711, 4.732, 11.217], [3.229, 7.18, 5.763], [1.272, 0.677, 5.503], [7.91, 6.523, 12.006], [0.025, 9.681, 14.139], [5.877, 9.878, 15.514], [8.749, 5.336, 20.653], [6.158, 5.668, 19.752], [9.16, 1.892, 20.744], [10.169, 5.439, 24.305], [2.112, 5.445, 24.345], [7.68, 3.697, 22.537], [10.325, 2.788, 16.772], [0.964, 0.19, 23.925], [0.918, 8.054, 19.429], [10.206, 3.689, 22.348], [2.113, 8.938, 24.345], [1.825, 8.649, 12.529], [4.913, 5.451, 24.286], [9.775, 7.072, 20.171], [3.544, 8.944, 22.81], [10.433, 3.57, 20.297], [3.041, 4.539, 16.451], [3.808, 8.94, 20.739], [4.915, 1.95, 24.288], [0.786, 8.236, 16.626], [10.206, 7.191, 22.349], [4.954, 7.196, 22.328], [0.716, 5.514, 20.42], [8.929, 9.021, 20.644], [8.797, 5.447, 22.833], [1.67, 5.431, 17.862], [8.796, 1.947, 22.832], [0.964, 7.192, 23.927], [7.682, 7.199, 22.537], [6.205, 0.199, 23.92], [4.913, 8.948, 24.284], [5.084, 7.346, 20.143], [0.965, 3.69, 23.927], [2.426, 0.191, 22.527], [4.954, 3.694, 22.332], [6.599, 7.559, 16.293], [1.972, 0.089, 18.093], [3.644, 5.494, 20.641], [6.206, 3.698, 23.92], [3.576, 3.278, 14.872], [6.133, 8.809, 19.555], [7.353, 5.449, 24.349], [1.894, 2.723, 17.008], [2.428, 3.694, 22.53], [10.169, 8.947, 24.304], [0.431, 9.536, 18.017], [4.041, 1.997, 20.53], [2.115, 1.94, 24.344], [9.362, 6.492, 18.274], [6.206, 7.198, 23.917], [7.266, 4.908, 16.936], [3.844, 7.233, 18.569], [7.774, 4.848, 18.801], [0.184, 6.298, 16.422], [8.446, 2.659, 15.781], [3.545, 1.943, 22.813], [7.356, 1.95, 24.355], [7.678, 0.2, 22.538], [4.98, 3.849, 20.06], [7.353, 8.95, 24.35], [3.544, 5.446, 22.812], [2.852, 1.861, 18.609], [2.425, 7.194, 22.525], [8.796, 8.949, 22.831], [2.108, 6.081, 15.513], [10.394, 0.791, 16.088], [6.662, 3.247, 19.236], [4.953, 0.197, 22.331], [10.173, 1.941, 24.301], [10.204, 0.187, 22.346], [2.226, 6.413, 19.416], [5.101, 10.472, 20.18], [2.788, 6.208, 10.827], [1.42, 2.492, 19.843], [4.745, 5.556, 15.966], [6.751, 1.207, 17.36], [8.641, 0.27, 20.147], [7.569, 8.351, 13.908], [7.644, 9.446, 11.377], [3.534, 8.628, 10.396], [6.084, 2.17, 14.651], [1.484, 5.937, 13.052], [9.502, 3.572, 18.464], [7.926, 3.076, 13.051], [6.455, 5.87, 15.764], [3.941, 3.696, 18.314], [4.497, 0.6, 18.388], [6.96, 0.669, 19.968], [1.33, 1.319, 12.832], [3.751, 8.476, 16.359]]}, "run_times": ["melt and quench of 2 cells with the learned potential PET-MAD, 64 runs (162 atoms): 2,371 to 5,927 s each on 4 vCPUs (AMD EPYC, Intel Xeon).", "r²SCAN relaxation, 126 runs (162 atoms): 121 to 983 s each on 16 vCPUs (AMD EPYC, Intel Xeon).", "HSE06 single point, 4 runs (162 atoms): 377 to 1,024 s each on 16 vCPUs (AMD EPYC, Intel Xeon).", "r²SCAN relaxation (162 atoms): 635 s on 16 vCPUs (AMD EPYC)."]}